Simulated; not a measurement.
{"formula": "KBaYSi2O7", "space_group": "P2_1/c", "property": "spin–orbit splittings at the band edges", "method": {"name": "r²SCAN with spin–orbit coupling", "program": "dft", "known_error": "In our tests on 11 semiconductors with no atom heavier than tellurium, r²SCAN's split-off energies were typically 5% under the measured ones (in Carrier and Wei, arXiv:cond-mat/0403409), while its gaps are usually too narrow, and its spin splittings have had only one test against measurement (Sakano et al., arXiv:1205.3005)."}, "notes": ["The bands, and so the gap, were made self-consistent with spin–orbit coupling, with no atom moved.", "The crystal has an inversion, which with time reversal keeps every level twofold, so no band's spins are split.", "The remaining notes are on the crystal's structure and ground state.", "The gap in r²SCAN is typically 20 to 30% too narrow, by our tests."], "values": {"r²SCAN_gap_without_the_coupling_eV": 5.49, "r²SCAN_gap_with_the_coupling_eV": 5.49, "valence_top_at": "Γ", "conduction_bottom_at": "Γ", "valence_spin_splitting_meV": 0, "valence_spin_splitting_coefficient_α_eV_Å": 0, "conduction_spin_splitting_meV": 0, "conduction_spin_splitting_coefficient_α_eV_Å": 0}, "structure": {"cell": {"a": 9.78, "b": 5.729, "c": 14.237, "beta": 117.01}, "sites": [["K", "4e", 0.0041, 0.2347, 0.1351], ["Ba", "4e", 0.4648, 0.2309, 0.328], ["Y", "4e", 0.2612, 0.2406, 0.5218], ["Si", "4e", 0.171, 0.7447, 0.1464], ["Si", "4e", 0.3265, 0.7287, 0.3786], ["O", "4e", 0.0088, 0.2404, 0.4361], ["O", "4e", 0.1777, 0.7029, 0.7638], ["O", "4e", 0.2577, 0.0013, 0.6513], ["O", "4e", 0.2639, 0.5395, 0.6271], ["O", "4e", 0.2998, 0.0347, 0.9083], ["O", "4e", 0.3239, 0.5807, 0.9612], ["O", "4e", 0.4798, 0.7431, 0.3613]], "relaxed_in": "r²SCAN", "starting_structure": "a measured one from the Crystallography Open Database"}, "ground_state": {"method": "r²SCAN", "program": "dft", "energy_above_hull_meV_per_atom": 0, "magnetic_order": "none"}, "notes_on_the_results": {"notes": ["Without the coupling, neither edge is a threefold level that lies clear of the other bands, so no split-off energy is given."]}, "run_times": {"this_property": ["r²SCAN+SOC single point with band energies (48 atoms, 18 k-points, with a search for the band edges over many further k-points): 59 s on 16 vCPUs (AMD EPYC)."]}}